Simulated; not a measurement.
{"material": "amorphous P₀.₇Ti₀.₃O₂.₃₅ on Ge₇Sn", "family": "amorphous insulators on silicon, germanium and other cubic channels", "design": {"channel": "Ge7Sn", "host": "P", "guest": "Ti", "share": 0.3, "nitrogen": 0}, "what": "one periodic stack of amorphous P₀.₇Ti₀.₃O₂.₃₅ and Ge₇Sn(001), with two interfaces", "formula": "Sn12Ti12Ge76O110P28", "method": "A stack is periodic, with two abrupt interfaces on Ge₇Sn(001), and has no native oxide, interlayer, hydrogen or fixed charge. The insulator has just enough extra anions to take the electrons of the faces' cut bonds. The channel is an unstrained, ordered cell of eight atoms, and not a random alloy. The insulator was melted and quenched between the faces by the learned potential PET-MAD, with every mass set to 25 u, under restraints that keep the channel whole, its back bonds free of anions, the anions apart and the film unpolarised. Then r²SCAN relaxed it for up to about eight steps at one k-point, with the channel's inner planes held, and lined up the two sides by the potentials at their atoms. The insulator's edges are medians over 6 cells of the glass alone, which PET-MAD quenched and r²SCAN relaxed. They are from PBE0 with 1/ε∞ of exact exchange, in one snapshot of PET-MAD's zero-point and 300 K vibrations. The channel's edges are HSE06's at r²SCAN's lattice, with the valence edge raised as spin–orbit coupling raises r²SCAN's. The code is our DFT code, but for the channel's lattice and spin–orbit shift and the glass's ε∞, which are VASP's.", "check_against_measurements": {"summary": "This method failed its check, against internal photoemission from one group on 12 channels and photoemission from seven groups on silicon. Between channels, a change in the insulator's conduction edge over the channel's valence edge was 0.68 eV off (root mean square), where 0.5 was allowed and predicting no change gives 0.70. A change of insulator was 0.69 eV off for electrons, against 0.64, and 0.87 for holes, against 0.92. Without silica, both were about twice as far off as predicting no change. Against internal photoemission, the conduction edges of insulators other than silica lay 0.5 eV too low on silicon, on average, and 0.5 eV too high on germanium. Barriers for holes were 0.7 eV too high on average, and Al₂O₃'s and HfO₂'s on silicon 0.9 to 2.3 eV too high. Nine of the alloy channels weren't compared, SiGe among them. The channel's gap, which the barrier for electrons subtracts, is unchecked, as are the density, the permittivity and the bonds.", "properties": {}}, "caveats": ["The potential feels no long-range field, and it sets where the ions near the interface end up, and so the interface's dipole. Melting eight pairs again in r²SCAN moved their mean barriers by up to 0.7 eV, and the standard errors leave that out.", "A stack has a gap if r²SCAN gives it over 0.3 eV at its one k-point. The others are averaged in, and the mean is unsound if they are the majority.", "By our own rule, a cell is partly crystallised if its cations' strongest Bragg peak is over half a perfect crystal's. Glassy ones have 0.15 to 0.4 of it, and some lie between.", "The hybrid's gaps of these glasses can miss those of real films by about 2 eV either way. Silica's is 9.9 eV against a measured 8.9 (Afanas'ev and Stesmans, 2000)."], "caution": "Some of these results are doubtful; see the notes after them.", "this_stack": {"electron_barrier_ev": null, "hole_barrier_ev": null, "r2scan_gap_at_one_k_point_ev": 0.164}, "mean_of_all_stacks": {"electron_barrier_ev": null, "hole_barrier_ev": null, "percent_with_a_gap": 40.0}, "partly_crystallised": false, "strongest_bragg_peak_of_the_cations": 0.236, "mean_atom_of_the_channel_faces": {"bonds_to_insulator_anions": 2.25, "bonds_to_insulator_cations": 0.0, "bonds_along_the_face": 0.0, "share_with_under_four_bonds": 0.0}, "largest_force_left_ev_angstrom": 0.184, "quench_ps": 13.8, "structure_from_learned_potential": {"lattice_angstrom": [[11.592, 0.0, 0.0], [0.0, 11.592, 0.0], [0.0, 0.0, 34.77]], "sites_fractional": [["Ge", 0.0753, 0.0387, 0.4197], ["Ge", 0.243, 0.2624, 0.4111], ["Ge", 0.0376, 0.5511, 0.4249], ["Ge", 0.2557, 0.7542, 0.4121], ["Ge", 0.5283, 0.0244, 0.4146], ["Ge", 0.7242, 0.2296, 0.4154], ["Ge", 0.4749, 0.4114, 0.4332], ["Ge", 0.7421, 0.8051, 0.4419], ["Ge", 0.1175, 0.394, 0.377], ["Sn", 0.3775, 0.1299, 0.3718], ["Ge", 0.1341, 0.884, 0.3726], ["Sn", 0.4094, 0.6093, 0.3827], ["Ge", 0.6154, 0.3737, 0.3769], ["Sn", 0.8936, 0.1229, 0.3816], ["Ge", 0.6403, 0.8747, 0.3786], ["Sn", 0.8568, 0.647, 0.3858], ["Ge", 0.0046, 0.2598, 0.3351], ["Ge", 0.2507, 0.9987, 0.3303], ["Ge", 0.9992, 0.7527, 0.3358], ["Ge", 0.2536, 0.5058, 0.3354], ["Ge", 0.5072, 0.2575, 0.3308], ["Ge", 0.758, 0.0002, 0.3356], ["Ge", 0.51, 0.7554, 0.3356], ["Ge", 0.7495, 0.5028, 0.337], ["Ge", 0.125, 0.125, 0.2931], ["Ge", 0.375, 0.375, 0.2931], ["Ge", 0.125, 0.625, 0.2931], ["Ge", 0.375, 0.875, 0.2931], ["Ge", 0.625, 0.125, 0.2931], ["Ge", 0.875, 0.375, 0.2931], ["Ge", 0.625, 0.625, 0.2931], ["Ge", 0.875, 0.875, 0.2931], ["Ge", 0.0041, 0.9959, 0.2528], ["Ge", 0.2459, 0.2541, 0.2528], ["Ge", 0.0041, 0.4959, 0.2528], ["Ge", 0.2459, 0.7541, 0.2528], ["Ge", 0.5041, 0.9959, 0.2528], ["Ge", 0.7459, 0.2541, 0.2528], ["Ge", 0.5041, 0.4959, 0.2528], ["Ge", 0.7459, 0.7541, 0.2528], ["Ge", 0.125, 0.375, 0.2097], ["Sn", 0.375, 0.125, 0.2097], ["Ge", 0.125, 0.875, 0.2097], ["Sn", 0.375, 0.625, 0.2097], ["Ge", 0.625, 0.375, 0.2097], ["Sn", 0.875, 0.125, 0.2097], ["Ge", 0.625, 0.875, 0.2097], ["Sn", 0.875, 0.625, 0.2097], ["Ge", 0.0041, 0.2541, 0.1667], ["Ge", 0.2459, 0.9959, 0.1667], ["Ge", 0.0041, 0.7541, 0.1667], ["Ge", 0.2459, 0.4959, 0.1667], ["Ge", 0.5041, 0.2541, 0.1667], ["Ge", 0.7459, 0.9959, 0.1667], ["Ge", 0.5041, 0.7541, 0.1667], ["Ge", 0.7459, 0.4959, 0.1667], ["Ge", 0.125, 0.125, 0.1264], ["Ge", 0.375, 0.375, 0.1264], ["Ge", 0.125, 0.625, 0.1264], ["Ge", 0.375, 0.875, 0.1264], ["Ge", 0.625, 0.125, 0.1264], ["Ge", 0.875, 0.375, 0.1264], ["Ge", 0.625, 0.625, 0.1264], ["Ge", 0.875, 0.875, 0.1264], ["Ge", 0.0052, 0.9936, 0.0856], ["Ge", 0.2503, 0.2492, 0.0865], ["Ge", 0.0002, 0.4986, 0.0875], ["Ge", 0.2516, 0.7539, 0.0854], ["Ge", 0.5, 0.9938, 0.0849], ["Ge", 0.7524, 0.2493, 0.0842], ["Ge", 0.5025, 0.4953, 0.0857], ["Ge", 0.7524, 0.7525, 0.0851], ["Ge", 0.1283, 0.3786, 0.0499], ["Sn", 0.355, 0.1051, 0.0396], ["Ge", 0.1452, 0.8896, 0.0435], ["Sn", 0.378, 0.6222, 0.0405], ["Ge", 0.6186, 0.3673, 0.0447], ["Sn", 0.8838, 0.1187, 0.0368], ["Ge", 0.6275, 0.8735, 0.0439], ["Sn", 0.8767, 0.6192, 0.0402], ["Ge", 0.0431, 0.2478, 0.0037], ["Ge", 0.234, 0.0311, 0.9773], ["Ge", 0.0426, 0.7344, 0.0058], ["Ge", 0.2188, 0.5092, 0.003], ["Ge", 0.4976, 0.2416, 0.0012], ["Ge", 0.7012, 0.0323, 0.0009], ["Ge", 0.5484, 0.7176, 0.0029], ["Ge", 0.7281, 0.4947, 0.0003], ["O", 0.2283, 0.3065, 0.8966], ["O", 0.3197, 0.5247, 0.8878], ["O", 0.4672, 0.3265, 0.8849], ["O", 0.2249, 0.7576, 0.8107], ["O", 0.9272, 0.9677, 0.9213], ["O", 0.5178, 0.7932, 0.9581], ["O", 0.852, 0.0823, 0.6414], ["O", 0.9858, 0.3389, 0.9682], ["O", 0.4253, 0.9109, 0.9088], ["O", 0.9607, 0.6733, 0.6676], ["Ti", 0.7727, 0.6962, 0.5517], ["P", 0.4834, 0.2229, 0.8606], ["O", 0.8507, 0.1614, 0.9465], ["O", 0.0925, 0.833, 0.7486], ["O", 0.4504, 0.9892, 0.4599], ["O", 0.3224, 0.8776, 0.9724], ["O", 0.4962, 0.5513, 0.4521], ["O", 0.6836, 0.3926, 0.5173], ["P", 0.5498, 0.3698, 0.5135], ["P", 0.6124, 0.8388, 0.6109], ["P", 0.7529, 0.8786, 0.7287], ["O", 0.9585, 0.978, 0.9938], ["O", 0.3393, 0.7136, 0.9257], ["O", 0.1915, 0.8306, 0.6863], ["O", 0.1735, 0.989, 0.5681], ["O", 0.8879, 0.6555, 0.5147], ["O", 0.3709, 0.0322, 0.7745], ["O", 0.5028, 0.6597, 0.8803], ["P", 0.8168, 0.0514, 0.9259], ["O", 0.7606, 0.9372, 0.7698], ["O", 0.6543, 0.6149, 0.5335], ["P", 0.7802, 0.3615, 0.5479], ["Ti", 0.5561, 0.6364, 0.4941], ["O", 0.3137, 0.5938, 0.7741], ["O", 0.9001, 0.8856, 0.6241], ["P", 0.0021, 0.9273, 0.9568], ["O", 0.1569, 0.1646, 0.9845], ["O", 0.5936, 0.1291, 0.9855], ["O", 0.4165, 0.1725, 0.717], ["O", 0.6775, 0.7315, 0.6016], ["O", 0.9265, 0.9079, 0.513], ["O", 0.4431, 0.7064, 0.5432], ["O", 0.7776, 0.2912, 0.4592], ["O", 0.6315, 0.8346, 0.7243], ["O", 0.9933, 0.2619, 0.4614], ["O", 0.4395, 0.3038, 0.9605], ["P", 0.4157, 0.6025, 0.9036], ["Ti", 0.5779, 0.7169, 0.6883], ["O", 0.8349, 0.0298, 0.5718], ["O", 0.1839, 0.1361, 0.4349], ["P", 0.9431, 0.4118, 0.8511], ["O", 0.0156, 0.2396, 0.8964], ["O", 0.737, 0.8418, 0.5401], ["O", 0.7557, 0.2837, 0.8947], ["O", 0.4525, 0.5271, 0.9389], ["O", 0.9272, 0.5187, 0.8233], ["O", 0.8579, 0.1179, 0.494], ["O", 0.6863, 0.6834, 0.465], ["O", 0.8718, 0.3177, 0.8325], ["O", 0.4948, 0.7828, 0.4742], ["Ti", 0.7588, 0.2037, 0.8538], ["P", 0.207, 0.5411, 0.753], ["O", 0.24, 0.9738, 0.6379], ["O", 0.1258, 0.9632, 0.9463], ["O", 0.5338, 0.3229, 0.4726], ["Ti", 0.8601, 0.6274, 0.7038], ["O", 0.6463, 0.0896, 0.5291], ["O", 0.1296, 0.807, 0.6097], ["O", 0.7722, 0.4176, 0.9594], ["O", 0.0643, 0.7544, 0.4908], ["O", 0.8129, 0.4558, 0.5731], ["O", 0.4806, 0.1085, 0.8887], ["O", 0.7175, 0.6271, 0.6884], ["O", 0.5249, 0.2678, 0.5418], ["O", 0.9057, 0.8164, 0.446], ["O", 0.2565, 0.0231, 0.7096], ["Ti", 0.3537, 0.3952, 0.9259], ["P", 0.0178, 0.6309, 0.51], ["P", 0.9873, 0.8592, 0.4788], ["O", 0.0763, 0.3895, 0.8498], ["O", 0.0605, 0.0077, 0.6788], ["P", 0.8662, 0.016, 0.7842], ["O", 0.0708, 0.9502, 0.4625], ["O", 0.3872, 0.907, 0.5218], ["O", 0.3909, 0.2038, 0.8304], ["P", 0.1852, 0.9695, 0.6786], ["O", 0.3087, 0.793, 0.7461], ["O", 0.9163, 0.591, 0.7567], ["Ti", 0.265, 0.1093, 0.8134], ["O", 0.2976, 0.0198, 0.864], ["O", 0.165, 0.9825, 0.8071], ["O", 0.5357, 0.8208, 0.6456], ["O", 0.1679, 0.6446, 0.7227], ["O", 0.2912, 0.8387, 0.4588], ["O", 0.2355, 0.1791, 0.7634], ["O", 0.9433, 0.9347, 0.8069], ["O", 0.9966, 0.7135, 0.812], ["O", 0.6519, 0.6206, 0.9849], ["O", 0.8153, 0.1099, 0.8079], ["O", 0.1544, 0.6494, 0.426], ["O", 0.1243, 0.6197, 0.987], ["P", 0.9851, 0.5988, 0.793], ["P", 0.2068, 0.9052, 0.5968], ["O", 0.7254, 0.2541, 0.5694], ["O", 0.8443, 0.7848, 0.726], ["Ti", 0.9097, 0.0741, 0.6924], ["P", 0.3345, 0.727, 0.7886], ["P", 0.93, 0.349, 0.7195], ["O", 0.5629, 0.131, 0.5965], ["O", 0.6934, 0.9448, 0.6196], ["P", 0.3722, 0.0329, 0.8984], ["O", 0.8868, 0.4507, 0.6963], ["O", 0.0891, 0.6075, 0.5436], ["P", 0.8846, 0.2411, 0.4821], ["P", 0.8236, 0.9878, 0.6118], ["O", 0.7808, 0.9766, 0.7], ["O", 0.0272, 0.5393, 0.4768], ["O", 0.1506, 0.193, 0.8408], ["O", 0.7747, 0.0633, 0.8849], ["O", 0.4856, 0.4774, 0.5219], ["Ti", 0.8745, 0.3328, 0.9315], ["Ti", 0.9783, 0.7459, 0.6211], ["O", 0.3269, 0.8404, 0.5878], ["O", 0.6024, 0.2122, 0.8413], ["O", 0.4671, 0.6468, 0.7034], ["O", 0.9085, 0.4493, 0.891], ["O", 0.7344, 0.981, 0.9519], ["P", 0.1903, 0.7764, 0.7271], ["O", 0.3176, 0.0826, 0.9347], ["O", 0.216, 0.4324, 0.7333], ["O", 0.9957, 0.7945, 0.9587], ["P", 0.3976, 0.8218, 0.9421], ["O", 0.9286, 0.0587, 0.7475], ["P", 0.4056, 0.8761, 0.4765], ["P", 0.4227, 0.8252, 0.5564], ["P", 0.3354, 0.1153, 0.7422], ["O", 0.9087, 0.2367, 0.6961], ["O", 0.8953, 0.6767, 0.5892], ["Ti", 0.0887, 0.858, 0.8028], ["O", 0.6199, 0.1312, 0.4333], ["P", 0.6129, 0.1736, 0.561], ["O", 0.3311, 0.3605, 0.4386], ["O", 0.2437, 0.4311, 0.9616], ["O", 0.7196, 0.9308, 0.4703], ["O", 0.53, 0.8836, 0.5766], ["O", 0.1088, 0.5453, 0.7852], ["O", 0.8808, 0.3172, 0.5216], ["P", 0.122, 0.2747, 0.8744], ["O", 0.45, 0.749, 0.8013], ["Ti", 0.7741, 0.9839, 0.5165]]}, "structure_after_r2scan": {"lattice_angstrom": [[11.592, 0.0, 0.0], [0.0, 11.592, 0.0], [0.0, 0.0, 34.77]], "sites_fractional": [["Ge", 0.0585, 0.0347, 0.4204], ["Ge", 0.2311, 0.2554, 0.4102], ["Ge", 0.029, 0.5439, 0.4203], ["Ge", 0.2477, 0.7443, 0.4114], ["Ge", 0.5136, 0.0207, 0.4161], ["Ge", 0.7122, 0.2248, 0.4162], ["Ge", 0.4624, 0.3844, 0.441], ["Ge", 0.7233, 0.7945, 0.4345], ["Ge", 0.1132, 0.39, 0.3741], ["Sn", 0.3701, 0.1278, 0.3712], ["Ge", 0.1269, 0.8808, 0.3738], ["Sn", 0.4097, 0.6052, 0.3822], ["Ge", 0.6004, 0.3743, 0.3815], ["Sn", 0.8829, 0.1237, 0.3805], ["Ge", 0.6234, 0.8754, 0.3761], ["Sn", 0.8533, 0.6422, 0.3825], ["Ge", 0.0007, 0.2565, 0.334], ["Ge", 0.2451, 0.9927, 0.3308], ["Ge", 0.9974, 0.7511, 0.3355], ["Ge", 0.2539, 0.5059, 0.3356], ["Ge", 0.5045, 0.2558, 0.3321], ["Ge", 0.7516, 0.9967, 0.3352], ["Ge", 0.5011, 0.7504, 0.334], ["Ge", 0.7425, 0.4974, 0.3373], ["Ge", 0.125, 0.125, 0.2931], ["Ge", 0.375, 0.375, 0.2931], ["Ge", 0.125, 0.625, 0.2931], ["Ge", 0.375, 0.875, 0.2931], ["Ge", 0.625, 0.125, 0.2931], ["Ge", 0.875, 0.375, 0.2931], ["Ge", 0.625, 0.625, 0.2931], ["Ge", 0.875, 0.875, 0.2931], ["Ge", 0.0041, 0.9959, 0.2528], ["Ge", 0.2459, 0.2541, 0.2528], ["Ge", 0.0041, 0.4959, 0.2528], ["Ge", 0.2459, 0.7541, 0.2528], ["Ge", 0.5041, 0.9959, 0.2528], ["Ge", 0.7459, 0.2541, 0.2528], ["Ge", 0.5041, 0.4959, 0.2528], ["Ge", 0.7459, 0.7541, 0.2528], ["Ge", 0.125, 0.375, 0.2097], ["Sn", 0.375, 0.125, 0.2097], ["Ge", 0.125, 0.875, 0.2097], ["Sn", 0.375, 0.625, 0.2097], ["Ge", 0.625, 0.375, 0.2097], ["Sn", 0.875, 0.125, 0.2097], ["Ge", 0.625, 0.875, 0.2097], ["Sn", 0.875, 0.625, 0.2097], ["Ge", 0.0041, 0.2541, 0.1667], ["Ge", 0.2459, 0.9959, 0.1667], ["Ge", 0.0041, 0.7541, 0.1667], ["Ge", 0.2459, 0.4959, 0.1667], ["Ge", 0.5041, 0.2541, 0.1667], ["Ge", 0.7459, 0.9959, 0.1667], ["Ge", 0.5041, 0.7541, 0.1667], ["Ge", 0.7459, 0.4959, 0.1667], ["Ge", 0.125, 0.125, 0.1264], ["Ge", 0.375, 0.375, 0.1264], ["Ge", 0.125, 0.625, 0.1264], ["Ge", 0.375, 0.875, 0.1264], ["Ge", 0.625, 0.125, 0.1264], ["Ge", 0.875, 0.375, 0.1264], ["Ge", 0.625, 0.625, 0.1264], ["Ge", 0.875, 0.875, 0.1264], ["Ge", 0.0037, 0.9917, 0.085], ["Ge", 0.2519, 0.2481, 0.0868], ["Ge", 0.0015, 0.4968, 0.0879], ["Ge", 0.2512, 0.7549, 0.0846], ["Ge", 0.4997, 0.9939, 0.0848], ["Ge", 0.7499, 0.2506, 0.0854], ["Ge", 0.5006, 0.496, 0.0862], ["Ge", 0.7524, 0.7522, 0.0852], ["Ge", 0.1271, 0.3748, 0.0499], ["Sn", 0.3638, 0.1137, 0.0387], ["Ge", 0.1366, 0.8816, 0.0416], ["Sn", 0.3759, 0.6201, 0.0393], ["Ge", 0.6159, 0.367, 0.0456], ["Sn", 0.8772, 0.1199, 0.039], ["Ge", 0.6273, 0.873, 0.0436], ["Sn", 0.8766, 0.6167, 0.0406], ["Ge", 0.0361, 0.2426, 0.0055], ["Ge", 0.2233, 0.0202, 0.9857], ["Ge", 0.0408, 0.7234, 0.0049], ["Ge", 0.2184, 0.5023, 0.0029], ["Ge", 0.5052, 0.2409, 0.0001], ["Ge", 0.7042, 0.0292, 0.0007], ["Ge", 0.5493, 0.7159, 0.0037], ["Ge", 0.7264, 0.4927, 0.0032], ["O", 0.2223, 0.2984, 0.8956], ["O", 0.3216, 0.5189, 0.8877], ["O", 0.4565, 0.3184, 0.8816], ["O", 0.1939, 0.7307, 0.8083], ["O", 0.9289, 0.9588, 0.9213], ["O", 0.5198, 0.7871, 0.9577], ["O", 0.8229, 0.0462, 0.6399], ["O", 0.9799, 0.3311, 0.9685], ["O", 0.4147, 0.9039, 0.9107], ["O", 0.927, 0.638, 0.6681], ["Ti", 0.7507, 0.6599, 0.5489], ["P", 0.4736, 0.2082, 0.861], ["O", 0.8485, 0.1509, 0.9469], ["O", 0.0756, 0.8426, 0.7507], ["O", 0.4308, 0.9835, 0.4605], ["O", 0.3229, 0.8612, 0.9761], ["O", 0.4774, 0.5199, 0.464], ["O", 0.6443, 0.3483, 0.5229], ["P", 0.5075, 0.326, 0.5228], ["P", 0.589, 0.7953, 0.611], ["P", 0.74, 0.8472, 0.7305], ["O", 0.9511, 0.9649, 0.9938], ["O", 0.3414, 0.704, 0.9265], ["O", 0.1604, 0.8092, 0.6869], ["O", 0.136, 0.9378, 0.5656], ["O", 0.8678, 0.6332, 0.5111], ["O", 0.3492, 0.012, 0.7745], ["O", 0.505, 0.6523, 0.8807], ["P", 0.818, 0.0402, 0.926], ["O", 0.7476, 0.9166, 0.7696], ["O", 0.639, 0.5744, 0.527], ["P", 0.7445, 0.3232, 0.552], ["Ti", 0.5499, 0.6321, 0.4898], ["O", 0.2788, 0.5674, 0.7709], ["O", 0.8816, 0.8488, 0.6252], ["P", 0.0012, 0.9164, 0.9578], ["O", 0.1452, 0.1558, 0.9862], ["O", 0.601, 0.1292, 0.9841], ["O", 0.3904, 0.1616, 0.7189], ["O", 0.651, 0.6899, 0.598], ["O", 0.8963, 0.8849, 0.5093], ["O", 0.4319, 0.6837, 0.5375], ["O", 0.7654, 0.2819, 0.4607], ["O", 0.6164, 0.8092, 0.7261], ["O", 0.9711, 0.214, 0.4691], ["O", 0.4439, 0.297, 0.9584], ["P", 0.4174, 0.596, 0.904], ["Ti", 0.5554, 0.6877, 0.6928], ["O", 0.8107, 0.9814, 0.5714], ["O", 0.1699, 0.1307, 0.4338], ["P", 0.93, 0.4014, 0.8552], ["O", 0.0101, 0.225, 0.8963], ["O", 0.7057, 0.7994, 0.5352], ["O", 0.7425, 0.2713, 0.8967], ["O", 0.4551, 0.518, 0.9385], ["O", 0.911, 0.5179, 0.8318], ["O", 0.8044, 0.0968, 0.4966], ["O", 0.6701, 0.6689, 0.4569], ["O", 0.861, 0.3094, 0.8346], ["O", 0.4781, 0.7746, 0.4688], ["Ti", 0.749, 0.1937, 0.8558], ["P", 0.1631, 0.5257, 0.7526], ["O", 0.2156, 0.9357, 0.6345], ["O", 0.1256, 0.9522, 0.949], ["O", 0.4912, 0.2865, 0.4805], ["Ti", 0.8338, 0.5927, 0.7067], ["O", 0.613, 0.0359, 0.536], ["O", 0.1088, 0.7607, 0.611], ["O", 0.7603, 0.4053, 0.963], ["O", 0.0345, 0.7403, 0.4822], ["O", 0.7736, 0.4163, 0.5783], ["O", 0.4686, 0.102, 0.8916], ["O", 0.6901, 0.5937, 0.6928], ["O", 0.4959, 0.21, 0.5466], ["O", 0.8852, 0.8261, 0.4386], ["O", 0.2379, 0.0045, 0.7046], ["Ti", 0.3537, 0.3881, 0.926], ["P", 0.9982, 0.6179, 0.5042], ["P", 0.9623, 0.8513, 0.4743], ["O", 0.0635, 0.3824, 0.8519], ["O", 0.0393, 0.9883, 0.675], ["P", 0.8454, 0.0071, 0.7828], ["O", 0.0489, 0.9465, 0.4633], ["O", 0.3741, 0.8873, 0.5215], ["O", 0.3829, 0.1814, 0.8303], ["P", 0.1642, 0.9465, 0.6758], ["O", 0.2825, 0.7681, 0.7452], ["O", 0.8792, 0.5493, 0.7608], ["Ti", 0.2514, 0.0909, 0.818], ["O", 0.2807, 0.0194, 0.8703], ["O", 0.1557, 0.9571, 0.8155], ["O", 0.5154, 0.7737, 0.6461], ["O", 0.1187, 0.6385, 0.7275], ["O", 0.2728, 0.8307, 0.4586], ["O", 0.2102, 0.1573, 0.7654], ["O", 0.9311, 0.9368, 0.8061], ["O", 0.9615, 0.705, 0.8052], ["O", 0.6507, 0.6167, 0.986], ["O", 0.7902, 0.1018, 0.8046], ["O", 0.1516, 0.6331, 0.4233], ["O", 0.1237, 0.6105, 0.9855], ["P", 0.9518, 0.5807, 0.7949], ["P", 0.1788, 0.8605, 0.595], ["O", 0.701, 0.2072, 0.5715], ["O", 0.8254, 0.7481, 0.7306], ["Ti", 0.8903, 0.0459, 0.6897], ["P", 0.3045, 0.6982, 0.787], ["P", 0.8997, 0.3137, 0.7185], ["O", 0.5471, 0.0882, 0.6043], ["O", 0.673, 0.8974, 0.6209], ["P", 0.3606, 0.0278, 0.9041], ["O", 0.8633, 0.4206, 0.697], ["O", 0.0748, 0.6028, 0.537], ["P", 0.8554, 0.2133, 0.4864], ["P", 0.8001, 0.9462, 0.6119], ["O", 0.7754, 0.9334, 0.6988], ["O", 0.0088, 0.5249, 0.4716], ["O", 0.1415, 0.1879, 0.8396], ["O", 0.7789, 0.0537, 0.8845], ["O", 0.4383, 0.4197, 0.5379], ["Ti", 0.8613, 0.321, 0.9354], ["Ti", 0.9538, 0.7064, 0.6214], ["O", 0.3009, 0.7999, 0.5837], ["O", 0.5926, 0.1942, 0.8422], ["O", 0.4421, 0.6239, 0.709], ["O", 0.897, 0.4344, 0.8955], ["O", 0.7336, 0.9712, 0.9516], ["P", 0.1588, 0.7671, 0.7292], ["O", 0.3144, 0.073, 0.9415], ["O", 0.1606, 0.4224, 0.7296], ["O", 0.9932, 0.783, 0.9578], ["P", 0.396, 0.8128, 0.9445], ["O", 0.9036, 0.0462, 0.7447], ["P", 0.3892, 0.8664, 0.4753], ["P", 0.403, 0.7967, 0.5543], ["P", 0.3126, 0.1007, 0.7444], ["O", 0.8894, 0.2093, 0.6904], ["O", 0.8748, 0.6423, 0.5871], ["Ti", 0.0663, 0.8451, 0.8063], ["O", 0.612, 0.1217, 0.4339], ["P", 0.5868, 0.1269, 0.5669], ["O", 0.3124, 0.357, 0.4376], ["O", 0.2443, 0.422, 0.9616], ["O", 0.6905, 0.9075, 0.4682], ["O", 0.5047, 0.8492, 0.5789], ["O", 0.0767, 0.5275, 0.7878], ["O", 0.8498, 0.2893, 0.5256], ["P", 0.114, 0.2664, 0.8748], ["O", 0.4202, 0.7137, 0.8007], ["Ti", 0.7408, 0.9504, 0.5153]]}, "definitions": "The barrier for holes is the channel's valence edge less the insulator's, and that for electrons is the insulator's conduction edge less the channel's. By our own rule, the glass's valence edge passes over one filled level for every 20 anions, which in oxides usually puts it 0.2 to 0.7 eV under the highest, and with nitrogen can put it further. Its conduction edge passes over up to as many empty levels that are spread over fewer than ten atoms.", "notes_on_the_results": {"caveats": ["The channel has next to no gap in this calculation, and any that the real one has would lower the barrier for electrons."], "why_null": "Most of this design's stacks have no gap, so charge can cross their interfaces and pin the line-up. The mean barriers are left null, as are those of each stack with no gap."}, "run_times": ["r²SCAN and HSE06 on the channel's crystal in our DFT code (8 atoms): 55 s on 16 vCPUs (Intel Xeon).", "melt, quench and vibrations of the glass with PET-MAD, 6 runs (107 atoms): 1,302 to 2,799 s each on 4 vCPUs (AMD EPYC, Intel Xeon).", "r²SCAN relaxation of the glass in our DFT code, 6 runs (107 atoms): 359 to 962 s each on 16 vCPUs (AMD EPYC).", "levels of the glass in our DFT code, once with HSE06 and twice with dielectric-dependent PBE0, 6 runs (107 atoms): 219 to 554 s each on 16 vCPUs (AMD EPYC, Intel Xeon).", "melt and quench of the insulator on the channel with PET-MAD, 10 runs (238 atoms): 815 to 1,969 s each on 16 vCPUs (AMD EPYC, Intel Xeon).", "r²SCAN relaxation of the stack in our DFT code, 10 runs (238 atoms): 345 to 778 s each on 16 vCPUs (AMD EPYC, Intel Xeon)."]}